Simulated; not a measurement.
{"series": "Ions by the loss of O from TiO(OH)ₙ, in the gas", "what_changes": "the number of OH ligands, n", "about": "These values are gathered from the members' own records, and the series may have further members that aren't given here. A pair of members is compared in the methods that have both. The methods disagree on it if two put it in opposite orders, each by more than any stated margin, and it's otherwise too close to tell if one is within that margin. Signs are counted likewise. A percentage is null where the mean size is within the margin. Agreement between methods doesn't show that they're right.", "quantities": [{"quantity": "the threshold at 0 K of dissociative attachment, with the electron on what is lost, in eV", "methods_and_checks": ["A threshold is the least energy that an electron has to bring for the parts at rest, with no barrier or resonance calculated, and a negative one means that the step gives out energy. Single points in PySCF, in a triple-zeta basis with diffuse functions (quadruple zeta for CCSD(T)), on ωB97X-D3(BJ) structures, with a shared spin–orbit shift and, unless the value is vertical, zero-point energy. A member may never have been made. Each ion has the lowest form that any start reached. Other isomers weren't searched for, and may lie lower. Thresholds of attachment aren't checked against measurements."], "members": [{"member": "e⁻ + TiO → Ti + O⁻", "note": "The methods disagree on the spin of Ti: the quintet is lower in r²SCAN-D4, by up to 0.37 eV. The relaxed Ti is taken as the triplet in every method. ωB97M-V is 0.39 eV from CCSD(T) for this value, so the main value is unsure. Its own record has more doubts.", "ωB97M-V": 5.03, "PBE0-D3(BJ)": 5.55, "r²SCAN-D4": 6.17, "B2GP-PLYP-D3(BJ)": 5.48, "CCSD(T)": 5.43}, {"member": "e⁻ + TiO(OH) → Ti(OH) + O⁻", "note": "ωB97M-V is 0.40 eV from CCSD(T) for this value, so the main value is unsure. The doublet of Ti(OH) lies too close to its quartet to be sure of its spin.", "ωB97M-V": 5.35, "PBE0-D3(BJ)": 5.3, "r²SCAN-D4": 5.56, "B2GP-PLYP-D3(BJ)": 5.69, "CCSD(T)": 5.75}, {"member": "e⁻ + TiO(OH)2 → Ti(OH)2 + O⁻", "note": "ωB97M-V is 0.50 eV from CCSD(T) for this value, so the main value is unsure. CCSD(T) is unsure, since its triples move it by 0.77 eV for this value.", "ωB97M-V": 5.17, "PBE0-D3(BJ)": 5.24, "r²SCAN-D4": 5.59, "B2GP-PLYP-D3(BJ)": 5.63, "CCSD(T)": 5.67}], "agreement": {"margin": 0.05, "all methods": {"on_each_member's_sign": {"agree": 3, "disagree": 0}, "on_each_pair's_order": {"agree": 0, "disagree": 2, "too_close_to_tell": 1}}, "PBE0-D3(BJ) against ωB97M-V": {"on_each_member's_sign": {"agree": 3, "disagree": 0}, "on_each_pair's_order": {"agree": 1, "disagree": 2}, "mean_difference": 0.18, "mean_absolute_difference_as_percent_of_the_mean_size": 4.1, "mean_absolute_difference_in_changes_between_members_as_percent_of_their_mean_size": 178.1}, "r²SCAN-D4 against ωB97M-V": {"on_each_member's_sign": {"agree": 3, "disagree": 0}, "on_each_pair's_order": {"agree": 0, "disagree": 2, "too_close_to_tell": 1}, "mean_difference": 0.59, "mean_absolute_difference_as_percent_of_the_mean_size": 11.4, "mean_absolute_difference_in_changes_between_members_as_percent_of_their_mean_size": 290.6}, "B2GP-PLYP-D3(BJ) against ωB97M-V": {"on_each_member's_sign": {"agree": 3, "disagree": 0}, "on_each_pair's_order": {"agree": 3, "disagree": 0}, "mean_difference": 0.417, "mean_absolute_difference_as_percent_of_the_mean_size": 8.0, "mean_absolute_difference_in_changes_between_members_as_percent_of_their_mean_size": 37.5}, "CCSD(T) against ωB97M-V": {"on_each_member's_sign": {"agree": 3, "disagree": 0}, "on_each_pair's_order": {"agree": 3, "disagree": 0}, "mean_difference": 0.433, "mean_absolute_difference_as_percent_of_the_mean_size": 8.4, "mean_absolute_difference_in_changes_between_members_as_percent_of_their_mean_size": 31.3}}}, {"quantity": "the threshold at 0 K of dissociative ionisation, in eV", "methods_and_checks": ["A threshold is the least energy that an electron has to bring for the parts at rest, with no barrier or resonance calculated, and a negative one means that the step gives out energy. Single points in PySCF, in a triple-zeta basis with diffuse functions (quadruple zeta for CCSD(T)), on ωB97X-D3(BJ) structures, with a shared spin–orbit shift and, unless the value is vertical, zero-point energy. A member may never have been made. Each ion has the lowest form that any start reached. Other isomers weren't searched for, and may lie lower. The check that follows covers only the members that are marked as within it. On 16 measured thresholds of dissociative ionisation (of halomethanes, three hydrides and three carbonyls), ωB97M-V is off by a mean of 0.25 eV (2.1%), which passes the limit of 3% that was set beforehand, as do its trends."], "members": [{"member": "e⁻ + TiO → Ti⁺ + O + 2 e⁻", "note": "ωB97M-V is 0.80 eV from CCSD(T) for this value, so the main value is unsure. CCSD(T) is unsure, since its triples move it by 0.90 eV for this value.", "ωB97M-V": 13.1, "PBE0-D3(BJ)": 13.34, "r²SCAN-D4": 13.77, "B2GP-PLYP-D3(BJ)": 13.67, "CCSD(T)": 13.9}, {"member": "e⁻ + TiO(OH) → Ti(OH)⁺ + O + 2 e⁻", "note": "ωB97M-V is 0.45 eV from CCSD(T) for this value, so the main value is unsure. CCSD(T) is unsure, since its triples move it by 0.75 eV for this value. Its own record has more doubts.", "ωB97M-V": 13.17, "PBE0-D3(BJ)": 13.11, "r²SCAN-D4": 13.48, "B2GP-PLYP-D3(BJ)": 13.49, "CCSD(T)": 13.62}], "agreement": {"margin": 0.05, "all methods": {"on_each_member's_sign": {"agree": 2, "disagree": 0}, "on_each_pair's_order": {"agree": 0, "disagree": 1}}, "PBE0-D3(BJ) against ωB97M-V": {"on_each_member's_sign": {"agree": 2, "disagree": 0}, "on_each_pair's_order": {"agree": 0, "disagree": 1}, "mean_difference": 0.09, "mean_absolute_difference_as_percent_of_the_mean_size": 1.1, "mean_absolute_difference_in_changes_between_members_as_percent_of_their_mean_size": 428.6}, "r²SCAN-D4 against ωB97M-V": {"on_each_member's_sign": {"agree": 2, "disagree": 0}, "on_each_pair's_order": {"agree": 0, "disagree": 1}, "mean_difference": 0.49, "mean_absolute_difference_as_percent_of_the_mean_size": 3.7, "mean_absolute_difference_in_changes_between_members_as_percent_of_their_mean_size": 514.3}, "B2GP-PLYP-D3(BJ) against ωB97M-V": {"on_each_member's_sign": {"agree": 2, "disagree": 0}, "on_each_pair's_order": {"agree": 0, "disagree": 1}, "mean_difference": 0.445, "mean_absolute_difference_as_percent_of_the_mean_size": 3.4, "mean_absolute_difference_in_changes_between_members_as_percent_of_their_mean_size": 357.1}, "CCSD(T) against ωB97M-V": {"on_each_member's_sign": {"agree": 2, "disagree": 0}, "on_each_pair's_order": {"agree": 0, "disagree": 1}, "mean_difference": 0.625, "mean_absolute_difference_as_percent_of_the_mean_size": 4.8, "mean_absolute_difference_in_changes_between_members_as_percent_of_their_mean_size": 500.0}}}, {"quantity": "the threshold at 0 K of dissociative attachment, with the electron on what remains, in eV", "methods_and_checks": ["A threshold is the least energy that an electron has to bring for the parts at rest, with no barrier or resonance calculated, and a negative one means that the step gives out energy. Single points in PySCF, in a triple-zeta basis with diffuse functions (quadruple zeta for CCSD(T)), on ωB97X-D3(BJ) structures, with a shared spin–orbit shift and, unless the value is vertical, zero-point energy. A member may never have been made. Each ion has the lowest form that any start reached. Other isomers weren't searched for, and may lie lower. Thresholds of attachment aren't checked against measurements."], "members": [{"member": "e⁻ + TiO → Ti⁻ + O", "note": "ωB97M-V is 0.47 eV from CCSD(T) for this value, so the main value is unsure. CCSD(T) is unsure, since its triples move it by 0.63 eV for this value.", "ωB97M-V": 6.45, "PBE0-D3(BJ)": 6.53, "r²SCAN-D4": 6.83, "B2GP-PLYP-D3(BJ)": 6.97, "CCSD(T)": 6.92}, {"member": "e⁻ + TiO(OH) → Ti(OH)⁻ + O", "note": "CCSD(T) is unsure, since its triples move it by 0.62 eV for this value.", "ωB97M-V": 6.02, "PBE0-D3(BJ)": 6.03, "r²SCAN-D4": 6.47, "B2GP-PLYP-D3(BJ)": 6.32, "CCSD(T)": 6.23}], "agreement": {"margin": 0.05, "all methods": {"on_each_member's_sign": {"agree": 2, "disagree": 0}, "on_each_pair's_order": {"agree": 1, "disagree": 0}}, "PBE0-D3(BJ) against ωB97M-V": {"on_each_member's_sign": {"agree": 2, "disagree": 0}, "on_each_pair's_order": {"agree": 1, "disagree": 0}, "mean_difference": 0.045, "mean_absolute_difference_as_percent_of_the_mean_size": 0.7, "mean_absolute_difference_in_changes_between_members_as_percent_of_their_mean_size": 16.3}, "r²SCAN-D4 against ωB97M-V": {"on_each_member's_sign": {"agree": 2, "disagree": 0}, "on_each_pair's_order": {"agree": 1, "disagree": 0}, "mean_difference": 0.415, "mean_absolute_difference_as_percent_of_the_mean_size": 6.7, "mean_absolute_difference_in_changes_between_members_as_percent_of_their_mean_size": 16.3}, "B2GP-PLYP-D3(BJ) against ωB97M-V": {"on_each_member's_sign": {"agree": 2, "disagree": 0}, "on_each_pair's_order": {"agree": 1, "disagree": 0}, "mean_difference": 0.41, "mean_absolute_difference_as_percent_of_the_mean_size": 6.6, "mean_absolute_difference_in_changes_between_members_as_percent_of_their_mean_size": 51.2}, "CCSD(T) against ωB97M-V": {"on_each_member's_sign": {"agree": 2, "disagree": 0}, "on_each_pair's_order": {"agree": 1, "disagree": 0}, "mean_difference": 0.34, "mean_absolute_difference_as_percent_of_the_mean_size": 5.5, "mean_absolute_difference_in_changes_between_members_as_percent_of_their_mean_size": 60.5}}}]}